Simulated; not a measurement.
{"formula": "MgMnO2", "space_group": "Fd-3m", "property": "band gap", "method": {"name": "HSE06, without phonons or spin–orbit coupling", "program": "dft", "known_error": "In our tests on eight chalcogenides of divalent manganese, HSE06 missed the measured gap by 0.3 eV on average, and was about 1 eV too narrow in the one oxide."}, "notes": ["Whether the gap is direct is judged in the zone of the magnetic cell, which is twice as large as the crystal's primitive cell and folds its bands.", "Excitations within a partly filled d shell can absorb light far below this gap.", "The remaining notes are on the crystal's structure and ground state.", "r²SCAN+U can choose the wrong magnetic order, or give one to a crystal that really has none."], "caution": "The crystal's structure or ground state is in some doubt; see the notes after the results.", "structure": {"origin_choice": 2, "cell": {"a": 8.661}, "sites": [["Mg", "16c", 0, 0, 0], ["Mn", "16d", 0.5, 0.5, 0.5], ["O", "32e", 0.2448, 0.2448, 0.2448]], "relaxed_in": "r²SCAN+U (U = 1.7 eV on Mn)", "starting_structure": "a calculated one from the Materials Project"}, "values": {"band_gap_eV": 3.58, "gap_type": "direct", "least_direct_gap_eV": 3.58, "sizes_of_the_largest_moments_within_atomic_spheres_μB": {"Mn": 4.25}}, "ground_state": {"method": "r²SCAN+U", "program": "dft", "energy_above_hull_meV_per_atom": 19, "band_gap_eV": 2.74, "magnetic_order": "antiferromagnetic"}, "notes_on_the_results": {"notes": ["The remaining notes are on the crystal's structure and ground state.", "In its magnetic order, a distortion shifts atoms by up to 0.02 Å, which is averaged out in the structure that is given."]}, "run_times": {"this_property": ["HSE06 single point (32 atoms, 32 k-points, spin-polarised): 57 s on 16 vCPUs (AMD EPYC)."]}}